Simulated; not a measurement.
{"formula": "SrYAgTe2Se", "space_group": "Cmcm", "property": "lattice thermal conductivity", "of": {"temperature_K": 600}, "method": {"name": "the phonons' Boltzmann equation with three-phonon, four-phonon and isotope scattering, and wave-like tunnelling between branches, on forces from r²SCAN+rVV10", "program": "The DFT code, phono3py 4.13 and FourPhonon 1.3, with our own scripts for the force constants", "known_error": "In our tests near 300 K, some in PBEsol, crystals that were too anharmonic for this method or had imaginary modes came out at 0.3 to 4 times the measured value."}, "notes": ["Te and Se are ordered here on sites with like surroundings, over which a real sample may mix them at random. The conductivity is the ordered model's. Scattering by disorder is left out, so the disordered alloy's may be several times lower, above all where it mixes unlike masses.", "Wavevectors q are in the reciprocal axes of the conventional cell.", "The values leave out spin–orbit coupling.", "The remaining notes are on the crystal's structure and ground state.", "r²SCAN+rVV10 puts Cu's and Ag's filled d levels too high, so such a compound's gap is typically 0.6 to 1.1 eV too narrow, and can close.", "With spin–orbit coupling a gap in r²SCAN+rVV10 is usually too narrow, so it needn't be nearer the real one than the gap without."], "caution": "Some of these results are doubtful; see the notes after them.", "values": {"conductivity_W_per_m_K": null}, "structure": {"cell": {"a": 4.375, "b": 14.471, "c": 10.811}, "sites": [["Ag", "4c", 0, 0.4767, 0.25], ["Sr", "4c", 0, 0.7384, 0.25], ["Y", "4a", 0, 0, 0], ["Te", "8f", 0, 0.3539, 0.0546], ["Se", "4c", 0, 0.0815, 0.25]], "relaxed_in": "r²SCAN+rVV10", "starting_structure": "a calculated one from the Open Quantum Materials Database"}, "ground_state": {"method": "r²SCAN+rVV10", "program": "dft", "energy_above_hull_meV_per_atom": 27, "magnetic_order": "none"}, "notes_on_the_results": {"notes": ["The conductivity isn't settled, since in displacements as large as thermal motion's at 600 K the cubic forces are 30.1% of the harmonic ones, and we trust force constants of the lattice at rest only up to 30%. Its phonons' widths are on average 5.8% of their frequencies. The fitted force constants give no imaginary phonon.", "The solution itself came to 0.79 W/(m K), as a mean over directions. That and the figures below may be far off, and count as no values. In our tests, crystals that were too anharmonic mostly came out at 0.4 to 0.9 times their measured conductivities, but CuI at 4 times. The force constants were fitted to the forces in 118 randomly displaced supercells, with Born charges found by perturbation theory with r²SCAN.", "By direction, the solution came to 1.00 W/(m K) along a, 0.64 along b and 0.73 along c.", "The heat capacity is 1.44 MJ/(m³ K). In displacements as large as classical thermal motion's, the cubic forces are 30% of the harmonic ones. The strongest bonds set that figure, which says little of a loosely held atom. Over all the modes, most of which carry little heat, the phonons' widths are on average 5.8% of their frequencies. Four-phonon collisions make 16% of the scattering of those that carry the heat.", "Half of the heat is carried by phonons below 33 cm⁻¹, and nine tenths below 97, in a spectrum that reaches 196. Half is carried by free paths of over 11 nm, in modes that hold 0.89% of the heat capacity. Half is carried by phonons that are faster than 1.8 km/s, and half by those that live longer than 5.5 ps. These medians follow whichever modes still carry the heat, so more scattering can raise them.", "By frequency, in steps of 20 cm⁻¹ from zero, the shares of the heat are 27, 34, 18, 7, 6, 3 and 2%, with 4% above 140. By branch, counted from the lowest at each wavevector, the first 6 carry 23, 23, 24, 3, 4 and 1%, and the other 30 together 23%.", "These are the 8 modes with the largest shares of the heat on this mesh of 750 wavevectors, each with its number of equivalent wavevectors, its frequency, speed and lifetime, and their joint share: branch 2 at q = (1/15, 1/5, 0), ×4, 13 cm⁻¹, 1.9 km/s, 99 ps, 5.5%; branch 3 at q = (0, 1/5, 0), ×2, 16 cm⁻¹, 3.5 km/s, 45 ps, 4.2%; branch 3 at q = (1/15, 0, 0), ×2, 19 cm⁻¹, 3.6 km/s, 31 ps, 3.7%; branch 3 at q = (1/15, 1/5, 1/5), ×8, 33 cm⁻¹, 3.2 km/s, 5.7 ps, 1.8%; branch 1 at q = (1/15, 1/5, 1/5), ×8, 18 cm⁻¹, 1.9 km/s, 17 ps, 1.8%; branch 3 at q = (1/15, 0, 1/5), ×4, 29 cm⁻¹, 3.4 km/s, 8.2 ps, 1.7%; branch 3 at q = (1/15, 1/5, 0), ×4, 26 cm⁻¹, 3.6 km/s, 8.3 ps, 1.6%; branch 3 at q = (0, 1/5, 1/5), ×4, 27 cm⁻¹, 3.4 km/s, 6.9 ps, 1.4%. The modes nearest Γ also stand for the longer waves that the mesh misses, so their shares, and those of the lowest frequencies, depend on the mesh. The four-phonon rates are sampled at random, so the lifetime and share of a mode that is scattered mostly that way can be far off.", "It would be 16% higher without four-phonon scattering, the same with one isotope of each element, and the same by relaxation times, which treat every collision as resisting the flow. Tunnelling between modes gives 22% of it, or 0.17 W/(m K), which is left out of the shares of the heat above. Our own correction for the longest sound waves, which phono3py's mesh samples poorly, gives 10% of the conductivity. In grains of 100 nm, whose walls scatter every phonon, it is 0.67 W/(m K), or 85% as much. That includes 0.17 W/(m K) of tunnelling, which was calculated again with the walls' scattering added to the modes' widths. Of the heat in those grains, tunnelling aside, half is carried below 37 cm⁻¹ and nine tenths below 104, and the lowest three branches carry 63%. With tunnelling, the conductivity within such a grain is 0.85 W/(m K) along a, 0.50 along b and 0.67 along c. Tunnelling isn't calculated again for the mean values without four-phonon scattering and with one isotope of each element, but is held at 0.17 W/(m K).", "By the fitted force constants, the lowest optical mode at Γ is 48 cm⁻¹, with 59% of its kinetic energy on Te, 19% on Y and 11% on Ag; and the lowest mode of the waves that double the cell, at q = (0, 0, 1/2), is 29 cm⁻¹, moving the atoms mostly along a, with 42% of its kinetic energy on Te, 20% on Ag, 14% on Y, 12% on Sr and 12% on Se. Under 40 cm⁻¹ the fit can be off by tens of cm⁻¹, and can hide a weak instability. A mode can be low because its atoms are heavy, so these shares needn't show which atom is held most loosely.", "At 600 K its phonons are strongly damped. Heat then also shifts their frequencies, which is left out, and can change the value by a third or more.", "A separate calculation of its harmonic spectrum, by frozen waves, found no imaginary mode at its own wavevectors."]}, "run_times": {"this_property": ["Drawing of randomly displaced supercells: 2 s on 4 vCPUs (AMD EPYC).", "r²SCAN+rVV10 single point, 122 runs: from 8 s (36 atoms, 2×2×2 k-mesh) to 50 s (60 atoms, 18 k-points) on 16 vCPUs, summing to 41 min.", "r²SCAN DFPT permittivity and Born charges with their ground state (12 atoms, 40 k-points, 180-point k-mesh for the density and further k-points of its own for the field's response): 87 s on 16 vCPUs (AMD EPYC).", "phono3py and FourPhonon, phonon Boltzmann transport with three-phonon scattering and randomly sampled four-phonon processes, after a fit of force constants to given forces (12 atoms, 750 three-phonon q-points): 3.5 min on 16 vCPUs (AMD EPYC).", "Together these used 12 vCPU-hours."]}}